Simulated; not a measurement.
{"property": "adsorption energy", "adsorbate": "TiCl4", "adsorbate_name": "titanium tetrachloride", "adsorbate_formula": "Cl4Ti", "surface": "bare α-Al₂O₃(1-102)", "series": ["Adsorption of the compounds MCl4 on bare α-Al₂O₃(1-102), changing the central atom M", "Adsorption of TiCl4 on bare Al₂O₃, changing its form and face", "Adsorption of TiCl4 on α-Al₂O₃(1-102), changing how the surface is ended"], "definition": "The energy of the slab with one adsorbate, less those of the relaxed clean slab and the free adsorbate, so that a negative one means binding. It has no zero-point, thermal or spin–orbit term.", "method": "Plane-wave PAW DFT, with a dipole correction and Gaussian smearing of 0.01 eV, extrapolated to none. r²SCAN+rVV10 relaxed the slabs at a cutoff of 570 eV with the Γ point. rev-vdW-DF2, RPBE-D3, HSE06-D3 and ωB97M-V are self-consistent single points on those structures, at 510 eV (570 for ωB97M-V). D3 is the dftd3 library's, with zero damping for RPBE and Becke–Johnson damping for HSE06. The free adsorbate is in a box, at Γ. The DFT code's cutoffs are the middle of a smooth edge, and its single points have its search for lower electronic states. The slab's runs have no spin, and that with the adsorbate was tested for a magnetic state.", "slab": "The slab was cut from the bulk crystal, with 3 layers of five planes, of which the lowest is held. Its back is bare and relaxed. Its cell has 90 O and 60 Al, and one adsorbate on one side, which is 0.82 per nm².", "search": "The learned potential PET-MAD with D3 and another learned potential proposed poses from 208 starts and 48 further moves. DFT took a few steps in 10 trials, and went on to relax 3. The search was for the whole molecule, and didn't look for its reactions, whose products may lie much lower. Starts were put in contact, so a barrier may lie between the gas and a structure here.", "known_errors": "Against 25 measured energies of small molecules on bare MgO, TiO₂ and ZnO, r²SCAN+rVV10 passed our check. It missed them by 0.12 eV on average (20% of their mean), always binding too strongly, and changes between like cases by 0.08 eV (23%). The other methods' errors in the energies were 9% in rev-vdW-DF2, 17% in RPBE-D3, 24% in HSE06-D3 and 19% in ωB97M-V. None of those adsorbates had Cl or Ti, so this case counts as unchecked. In 76 adsorptions of molecules on silicon and, less often, its oxide and nitride, mostly weak ones, the mean differences from our values corrected to CCSD(T) were 8% (0.05 eV) for r²SCAN+rVV10, 10% for rev-vdW-DF2, 12% for ωB97M-V, 15% for RPBE-D3 and 17% for HSE06-D3. In 70 random cases, two searches that were at least as thorough as this one differed by over 0.05 eV in five (by up to 1.2 eV, or about 50%), and in a sixth only one of them found a minimum with the molecule whole. So a lower structure is missed in a few per cent or more. In 25 cases, 1.3 to 2 times the area moved the energy by 0.02 eV on average (1%), and 0.19 at most. In 27 cases on nine crystalline faces, a slab half as thick again moved it by 0.01 eV on average (1%) and 0.08 at most, but on rutile TiO₂(110) the thickness moved it by up to 0.3 eV (12%).", "adsorption_energy_eV": {"r²SCAN+rVV10": -3.01, "rev-vdW-DF2": -2.63, "RPBE-D3": -2.56, "HSE06-D3": -3.34, "ωB97M-V": -3.1}, "agreement": "The 5 functionals agree on the sign. They span 0.78 eV, or 26% of r²SCAN+rVV10's value.", "log10_of_the_desorption_rate_per_s": {"about": "Only an estimate, which takes the binding energy for the barrier. Its prefactor of 1e16 per second is assumed, and could be off by two or three powers of ten. Each 0.1 eV of error in the energy is about another, and r²SCAN+rVV10 mostly binds too strongly, so the true rate is probably higher, and may lie outside the range. A reaction may come first.", "150 °C": {"r²SCAN+rVV10": -20, "range_over_the_functionals": [-24, -14]}, "300 °C": {"r²SCAN+rVV10": -10, "range_over_the_functionals": [-13, -7]}}, "in_r²SCAN+rVV10": {"geometry": {"about": "A bond here is a distance within 0.4 Å of the sum of two covalent radii, or 0.3 Å with H.", "binding": "Its Ti is bonded to 2 O of the surface; 3 of its Cl are each bonded to 1 Al of the surface.", "bonds_to_the_surface": {"adsorbate Ti (which had bonds to 4 Cl) to surface O (which had bonds to 3 Al)": {"ang": [1.93, 2.0], "bond_index_ICOBI": [0.74, 0.58]}, "adsorbate Cl (which had bonds to 1 Ti) to surface Al (which had bonds to 5 O)": {"ang": [2.26, 2.3, 2.34], "bond_index_ICOBI": [0.55, 0.51, 0.5]}}, "height_of_its_lowest_Ti_over_the_outermost_O_ang": 1.62, "its_most_changed_bonds_free_and_adsorbed_ang": {"Ti–Cl": [[2.172, 2.505], [2.172, 2.422], [2.172, 2.404], [2.172, 2.233]]}, "largest_move_in_the_slab_but_for_H_ang": {"O": 0.39}, "shortest_distance_to_its_periodic_images_ang": 6.87}, "parts_of_the_energy_eV": {"straining_the_slab": 2.2, "straining_the_adsorbate": 3.15, "joining_the_two_in_those_shapes": -8.36}, "rVV10's_term_within_the_whole_eV": -0.58, "bader_charges_e": {"net_on_the_adsorbate's_atoms": -0.46, "at_its_closest_bonds_before_and_after": {"adsorbate Ti (which had bonds to 4 Cl)": [2.03, 2.15], "surface O (which had bonds to 3 Al)": [-1.7, -1.48], "adsorbate Cl (which had bonds to 1 Ti)": [-0.51, -0.71], "surface Al (which had bonds to 5 O)": [2.58, 2.58]}}, "dipole_of_the_free_adsorbate_debye": 0.0, "shift_of_the_vacuum_level_on_adsorption_eV": 0.95, "vibrations": {"about": "Harmonic and unscaled. The slab is fixed but for atoms bonded to the adsorbate (unless 6.5 or more times as heavy as their partner), so some modes are partly the slab's. The zero-point change is with all of it fixed. The adsorbed list has only modes with over 12% of their kinetic energy on the adsorbate, so it may lack the Ti–O and Al–Cl stretching against the surface, in which mostly the slab's lighter atom moves. Modes against the surface are rough, and those under 100 cm⁻¹ aren't listed.", "free_per_cm": [505, 502, 502, 384, 133, 133, 133, 113, 113], "adsorbed_per_cm": [558, 493, 427, 412, 403, 393, 382, 370, 290, 269, 256, 235, 224, 211, 191, 185, 155, 137, 104], "change_of_zero_point_energy_on_adsorption_eV": 0.05}, "other_relaxed_structures": [{"binding": "Its Ti is bonded to 1 O of the surface; 2 of its Cl are each bonded to 1 Al of the surface.", "closest_bonds": ["adsorbate Ti (which had bonds to 4 Cl) to surface O (which had bonds to 3 Al), 1.89 Å", "adsorbate Cl (which had bonds to 1 Ti) to surface Al (which had bonds to 5 O), 2.35 Å"], "energy_from_the_same_zero_eV": -2.52}, {"binding": "It is split into Cl3Ti (bonded to the surface's Al and O) and Cl (bonded to the surface's Al). Within the adsorbate 1 Ti–Cl bond opened.", "energy_from_the_same_zero_eV": -2.71}], "structure": {"about": "In Å, from the slab's nearest atom, with z along the outward normal.", "cell_ang": [[10.798, 0.0, 0.0], [0.674, 11.272, 0.0], [0.0, 0.0, 30.0]], "adsorbate": ["Ti 1.26 0.58 1.34", "Cl -0.52 2.33 1.54", "Cl 1.42 -1.80 1.65", "Cl 1.21 0.79 3.56", "Cl 3.67 0.46 1.55"], "nearest_atoms_of_the_slab": ["O 0.00 0.00 0.00", "O 1.73 1.78 -0.18", "Al -0.12 1.87 -0.64", "Al 0.72 -1.65 -0.54", "Al 4.19 -0.49 -0.52", "O 3.93 1.31 -1.28", "O 2.29 -0.72 -1.20", "O -0.73 -2.71 -0.32", "O 5.96 -0.45 -0.33", "O -0.23 3.57 -1.31", "O -1.87 1.48 -1.24", "O -2.45 4.06 -0.36", "O 1.54 -3.25 -1.24", "O 3.99 -2.31 -0.31", "Al 3.14 2.99 -0.73", "Al 2.17 0.93 -2.02", "Al -1.10 5.24 -0.73", "O 6.40 2.21 -0.34", "O 0.33 1.08 -2.35"]}}, "orbital_levels_from_the_vacuum_eV": {"about": "A thin slab's edges differ from a thick crystal's, and may be those of either face. An empty level within 1.2 eV of the vacuum is left out.", "r²SCAN+rVV10": {"clean_slab_over_the_whole_zone": {"highest_filled": -6.55, "lowest_empty": -1.76}, "free_adsorbate": {"highest_filled": -8.6, "lowest_empty": -4.53}, "with_the_adsorbate_on_the_mesh": {"highest_filled": -7.41, "lowest_empty": -4.88, "shares_of_those_on_the_adsorbate": [0.03, 0.9]}}, "HSE06": {"clean_slab_over_the_whole_zone": {"highest_filled": -7.35, "lowest_empty": -1.57}, "free_adsorbate": {"highest_filled": -9.23, "lowest_empty": -4.11}, "with_the_adsorbate_on_the_mesh": {"highest_filled": -8.22, "lowest_empty": -4.38, "shares_of_those_on_the_adsorbate": [0.05, 0.9]}}}, "runs_below": "They are those on the slab with its adsorbate, and any that ran out of memory. The references' had like inputs, and are left out with their warnings. The first steps were stopped after six on purpose, which the DFT code can call a failure.", "run_times": ["relaxations with a learned potential, and not DFT (155 atoms): 25 s on one shared H100.", "search for poses with the learned potential PET-MAD-S 1.6.0 and D3 (155 atoms): 1,748 s on 16 vCPUs (AMD EPYC).", "r²SCAN+rVV10 first steps from several poses in the DFT code, 3 runs (155 atoms): 153 to 319 s each on 8 vCPUs (AMD EPYC).", "r²SCAN+rVV10 relaxation, 3 runs (155 atoms): 44 to 137 s each on 8 vCPUs (AMD EPYC, Intel Xeon).", "r²SCAN+rVV10 forces at displaced structures, for vibrations, in the DFT code (155 atoms): 2,398 s on 8 vCPUs (AMD EPYC).", "r²SCAN+rVV10 single point, 3 runs (155 atoms): 168 to 375 s each on 8 vCPUs (AMD EPYC, Intel Xeon).", "rev-vdW-DF2 and RPBE single points (155 atoms): 77 s on 8 vCPUs (Intel Xeon).", "HSE06 single point (155 atoms): 18 s on one H200.", "ωB97M-V single point (155 atoms): 19 s on one H200."]}